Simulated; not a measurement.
{"property": "binding energies and charge levels of a defect pair", "host": "bulk 2H-WSe₂", "formula": "WSe2", "space_group": "P6_3/mmc", "defect": "N on a site of Se next to an interstitial H", "symbol": "N_Se–H_i", "method": "The defects' values and the gaps are calculated by DFT, and not measured. The main ones are the hybrid HSE06's, with r²SCAN's beside them where those were obtained. The program is the DFT code, a plane-wave PAW code, at 420 eV, with one mean-value k-point in each supercell. In every functional the cell is held at the measured lattice, and the host's sites and the distances between them are r²SCAN's. At each charge r²SCAN relaxed many starts in the small cell (sites, bonds made or broken, spins and random moves), and the best of those in the main cell. HSE06 then relaxed the best few at the charges that might be stable, with further starts where a carrier might settle on one atom. Charged cells have Kumagai and Oba's correction (Phys. Rev. B 89, 195205), by our own code, with the static permittivity. Band edges are the perfect crystal's in the same functional, a hybrid's from a coarse mesh plus r²SCAN's change to a fine one, and they aren't shifted to the measured gap. As a check of the size, r²SCAN's lowest structures were relaxed again in the large cell. There is no spin–orbit coupling, dispersion term or vibrational energy. Each run's spin is collinear and fixed. Open shells with no net spin were tried only on dangling bonds in a covalent crystal, or where some moments had turned over by themselves. Holes on separate anions were mostly tried only with parallel spins, so their net spin is undecided.", "known_error": "Against 60 measured levels of pairs, most of them in Si and none a deep one in an oxide, this method's HSE06 missed by 0.09 eV on average and by at most 0.42, so close levels or spins may be in the wrong order, and 14 of the 60 came out metastable or at or beyond a band's edge. Against 18 measured binding energies HSE06 missed by 0.21 eV on average and by at most 0.74, nearly always binding too strongly. Other functionals' values weren't checked against measurements. Levels in wide-gap oxides and nitrides are probably less sure, since they move with the share of exact exchange. The large cell moved about 95% of r²SCAN's levels and bindings by 0.09 eV or less, though it tends to move a layered host's further. Searching 61 defects again, with three times the random moves, found a lower state in HSE06 for 5 of them, by 0.2 to 0.5 eV, and at 7 of 183 stable charges.", "definitions": "The two parts are nearest neighbours of their kinds of site, and an interstitial lies beside its partner or on an atom beside it. A binding energy is the separate parts' energy less the pair's, so it's positive where they attract. At a fixed charge the parts share it in the cheapest way that their counted states allow, which may leave a hole (h⁺) or an electron (e⁻) to the crystal. At a given Fermi level each has its own stable charge, and electrons come and go at that level. A neutral defect is the lowest of its neutral state and its charged ones with their carriers given to the crystal, at the band's edge or self-trapped. Each charge has the lowest sites, shape and spin that were found for it, so a level may join states on unlike sites. Levels are thermodynamic. Stable charges, structures and unlabelled values are HSE06's. A level at or just beyond an edge is of a localised state, and may lie inside the real gap, above all where HSE06's is too narrow. Another functional's values are for the same charges, from its own valence band, and may lie outside its own gap. They're left out where no such state was obtained in it, or its lowest isn't counted. A state isn't counted if a carrier has over 30% of its weight spread on the far half of the atoms, so shallow, hydrogen-like levels are missing, and such a donor or acceptor shows as charged across the gap. Nor is one in which the host breaks down at an extreme charge, by joining its anions with more holes than the parts bring or by further atoms leaving their sites, though most that have a milder charge's shape do count, as do most pairs with v_O at +2. Such states weren't searched in full. A state's energy is its cell's less the perfect cell's, with its electrons exchanged at the valence band's top and no reservoir for its atoms. Its nearest atoms are in Å from its middle. An atom's moment is the spin in its share of the cell, which can be a neighbour's dangling bond's. A small v is a vacancy.", "notes_with_values_in_HSE06_unless_they_name_another_method": [], "band_gap_eV": {"HSE06": 1.45, "r2SCAN": 1.1}, "binding_energies": {"at_fixed_charge": [{"reaction": "N_Se(-1) + H_i(+1) → N_Se–H_i(0)", "binding_eV": {"HSE06": 2.26, "r2SCAN": 2.08, "r2SCAN_in_the_large_cell": 2.05}}], "by_fermi_level_in_HSE06": [{"fermi_level": "the valence band's top", "reaction": "N_Se(0) + H_i(+1) + e⁻ → N_Se–H_i(0)", "binding_eV": {"HSE06": 1.91}}, {"fermi_level": "mid-gap", "reaction": "N_Se(-1) + H_i(+1) → N_Se–H_i(0)", "binding_eV": {"HSE06": 2.26}}, {"fermi_level": "the conduction band's bottom", "reaction": "N_Se(-1) + H_i(0) → N_Se–H_i(0) + e⁻", "binding_eV": {"HSE06": 1.99}}], "between_neutral_defects_in_HSE06": {"binding_eV": {"HSE06": 3.08}, "with_their_carriers_in_the_crystal": []}}, "stable_charges_in_HSE06": [0], "charge_transition_levels": [], "parts_alone": {"N_Se": {"stable_charges_in_HSE06": [0, -1], "charge_transition_levels": [{"transition": "(0/-1)", "above_valence_band_eV": {"HSE06": 0.35, "r2SCAN": 0.23, "r2SCAN_in_the_large_cell": 0.21}, "below_conduction_band_in_HSE06_eV": 1.09}], "levels_at_or_just_beyond_an_edge_in_HSE06": [{"transition": "(+1/0)", "above_valence_band_eV": {"HSE06": -0.05, "r2SCAN": -0.1, "r2SCAN_in_the_large_cell": -0.08}, "below_conduction_band_in_HSE06_eV": 1.5}]}, "H_i": {"stable_charges_in_HSE06": [1, 0], "charge_transition_levels": [{"transition": "(+1/0)", "above_valence_band_eV": {"HSE06": 1.18, "r2SCAN": 0.99, "r2SCAN_in_the_large_cell": 1.02}, "below_conduction_band_in_HSE06_eV": 0.27}]}}, "states": [{"method": "HSE06", "charge": 0, "stable_for_fermi_levels_eV": [0.0, 1.45], "net_spin_μB": 0, "structure": "One N lies 0.66 Å from a 3-fold site of Se, with 1 H at 1.01 Å and 3 W at 2.09 to 2.10 Å. One H lies between the sites, with 1 N at 1.01 Å, 3 W at 2.75 Å and 6 Se at 3.23 to 3.24 Å. Those two atoms are 1.01 Å apart.", "energy_eV": {"HSE06": 5070.675}, "of_which_Kumagai_Oba_correction_eV": 0, "nearest_atoms": ["N 0.00 0.00 -0.51", "H 0.00 0.00 0.51", "W 0.00 1.81 -1.56", "W 1.57 -0.91 -1.56", "W -1.57 -0.90 -1.56", "Se 0.00 0.00 -3.31", "Se 1.60 2.78 0.13", "Se 3.21 0.00 0.13", "Se -1.61 -2.78 0.13", "Se -3.21 0.00 0.13", "Se 1.61 -2.79 0.13", "Se -1.61 2.79 0.13", "Se 1.63 -0.94 3.30", "Se -0.01 1.89 3.30", "Se -1.64 -0.94 3.30"]}], "search": {"charges_tried": [-2, -1, 0, 1, 2], "r2SCAN_relaxations_in_the_small_cell": 218, "r2SCAN_relaxations_in_the_main_cell": 10, "HSE06_relaxations": 1}, "host_crystal": {"lattice": "measured (Schutte et al., Journal of Solid State Chemistry, 1987, doi:10.1016/0022-4596(87)90057-0), with the atoms relaxed in r²SCAN", "primitive_cell_Å": ["3.2820 0.0000 0.0000", "-1.6410 2.8423 0.0000", "0.0000 0.0000 12.9600"], "atoms_Å": ["W 0.0000 1.8949 3.2400", "W 1.6410 0.9474 9.7200", "Se 0.0000 1.8949 8.0526", "Se 1.6410 0.9474 4.9074", "Se 1.6410 0.9474 1.5726", "Se 0.0000 1.8949 11.3874"], "static_permittivity_in_r2SCAN_xx_yy_zz": [14.7, 14.7, 6.8], "supercells": {"small": {"atoms": 72, "nearest_image_Å": 11.4}, "main": {"atoms": 120, "nearest_image_Å": 13.1, "matrix": [[0, -4, 0], [1, 0, 1], [-5, -3, 0]], "k_point": [0.23, 0.27, 0.25]}, "large": {"atoms": 240, "nearest_image_Å": 18.3}}}, "run_times": ["search of many r²SCAN relaxations, four at a time, in the small cell, 9 runs (72 to 73 atoms): 1,364 to 3,464 s each on 16 vCPUs (AMD EPYC, Intel Xeon).", "r²SCAN relaxation, in the main cell, 11 runs: 88 to 329 s each on 8 vCPUs (AMD EPYC, Intel Xeon).", "HSE06 band edges, in the primitive cell (6 atoms): 15 s on 32 vCPUs (AMD EPYC).", "r²SCAN band edges, in the primitive cell, 2 runs (6 atoms): 6 to 10 s each on 32 vCPUs (AMD EPYC).", "HSE06 relaxation, in the main cell, 2 runs: 8 to 9 s each on one H100.", "r²SCAN relaxation, in the large cell, 2 runs: 6 to 8 s each on one H100."]}